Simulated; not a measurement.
{"formula": "Mg2Ge3O8", "space_group": "C2/m", "property": "thermal expansion", "method": {"name": "the quasi-harmonic approximation to first order (Grüneisen's relation), by finite displacements in r²SCAN", "program": "The DFT code for the forces and stresses, with our own scripts for the phonons and their sums", "known_error": "In our test of r²SCAN on 31 insulators without moments, mostly simple and all bonded in three dimensions, the mean coefficient near 300 K was typically 9% from the measured one, and nine in ten were within 20%, while the seven whose axes were compared, all uniaxial, were typically 1 × 10⁻⁶/K off along an axis and 4 at worst, which a crystal that expands more may exceed."}, "notes": ["The phonons are frozen waves at 3 special wavevectors, in supercells of up to 52 atoms, with the crystal pulled and pushed by up to 0.8%.", "The modes and the stiffness are kept as at 0 K, so above 300 K a real crystal's coefficient usually rises further than these do.", "The full quasi-harmonic approximation, which lets the crystal soften as it swells and here, as a simplification, takes each frequency as a straight line in the strain, tends to overshoot in insulators.", "The listed modes are at the volume of 0 K, and their Grüneisen parameters are for pressure from all sides. A single mode's is less sure than a group's, above all at a low frequency.", "Left out are defects, melting and other changes of phase, and any anharmonicity beyond the modes' shift with strain.", "A mean coefficient is over the directions, and at one temperature unless a range is named. The bulk moduli are Reuss's bound. Those at 0 and 300 K are the static lattice's at those temperatures' volumes, so they have only the softening that comes from swelling. The modes are grouped by frequency, and their Grüneisen parameters are weighted by heat capacity. Those, the thermal pressures and any compliances are at the volume of 0 K with zero-point motion, and the mean coefficient is the thermal pressure over three times the modulus there.", "Wavevectors q are in the reciprocal axes of the conventional cell.", "The remaining notes are on the crystal's structure and ground state.", "The gap in r²SCAN is typically 20 to 30% too narrow, by our tests."], "caution": "Some of these results are doubtful; see the notes after them.", "structure": {"cell": {"a": 9.912, "b": 5.691, "c": 4.882, "beta": 102.67}, "sites": [["Mg", "4i", 0.2874, 0, 0.8953], ["Ge", "2a", 0, 0, 0], ["Ge", "4h", 0, 0.2603, 0.5], ["O", "4i", 0.0999, 0, 0.3728], ["O", "4i", 0.3946, 0, 0.5992], ["O", "8j", 0.1135, 0.2262, 0.8697]], "relaxed_in": "r²SCAN", "starting_structure": "a calculated one from the Alexandria database"}, "values": {"mean_linear_expansion_at_300_K_1e-6_per_K": 6.4, "expansion_by_axis_at_300_K_1e-6_per_K": {"a": 12.9, "b": 7.9, "c": 2.7}, "principal_expansions_at_300_K_1e-6_per_K": [-5.4, 7.9, 16.7], "mean_linear_expansion_by_temperature_1e-6_per_K": {"100 K": 1.5, "200 K": 4.5, "300 K": 6.4, "400 K": 7.4, "500 K": 7.9, "700 K": 8.4, "1000 K": 8.8, "1300 K": null}, "mean_linear_expansion_from_300_to_1000_K_1e-6_per_K": 8.1, "fully_quasi_harmonic_expansion_at_300_K_1e-6_per_K": 6.5, "mean_gruneisen_parameter_at_300_K": 1.04, "mean_frequency_by_third_of_the_modes_cm-1": {"lowest": 218, "middle": 416, "highest": 635}, "gruneisen_parameter_by_third_of_the_modes": {"lowest": 0.9, "middle": 1.3, "highest": 1.0}, "part_of_mean_expansion_by_third_of_the_modes_1e-6_per_K": {"lowest": 2.3, "middle": 2.7, "highest": 1.4}, "thermal_pressure_at_300_K_MPa_per_K": 2.9, "zero_point_swelling_percent_of_volume": 0.84, "volume_at_300_K_Å3_per_atom": 10.45, "density_at_300_K_g_per_cm3": 4.82, "static_bulk_modulus_GPa": 158, "bulk_modulus_at_0_K_GPa": 153, "bulk_modulus_at_300_K_GPa": 151, "heat_capacity_at_constant_pressure_at_300_K_J_per_K_mol_atoms": 17.7, "specific_heat_at_300_K_J_per_g_K": 0.584, "calculated_wavevectors": [{"at": "q = (0, 0, 1/4)", "percent_of_zone": 25.0, "modes_as_cm-1_and_gruneisen_parameter": [[58, -0.6], [79, 0.9], [136, 0.9], [178, 0.57], [188, 0.85], [190, 0.76], [223, 1.13], [228, 0.92], [250, 0.69], [297, 1.28], [299, 1.41], [320, 1.32], [322, 1.87], [336, 1.15], [357, 0.99], [375, 1.37], [378, 1.4], [385, 1.72], [411, 1.16], [417, 1.13], [430, 1.03], [433, 1.18], [441, 1.34], [447, 1.05], [480, 1.53], [508, 0.91], [536, 1.02], [545, 1.45], [569, 0.79], [576, 1.23], [595, 0.93], [622, 1.05], [625, 0.94], [660, 0.75], [660, 0.99], [678, 0.9], [704, 0.87], [733, 0.84], [766, 0.92]]}, {"at": "q = (1, 0, −1/4)", "percent_of_zone": 25.0, "modes_as_cm-1_and_gruneisen_parameter": [[96, 0.6], [131, 0.3], [146, 0.8], [180, 0.46], [183, 0.7], [193, 0.95], [221, 0.71], [229, 0.9], [246, 1.18], [256, 1.29], [281, 0.61], [306, 0.71], [323, 2.19], [333, 1.65], [364, 1.64], [381, 1.55], [384, 1.12], [392, 0.89], [393, 1.42], [404, 1.1], [429, 0.88], [441, 1.34], [442, 1.07], [461, 1.3], [474, 1.37], [490, 1.29], [530, 1.11], [542, 1.27], [585, 1.12], [587, 0.81], [594, 1.05], [602, 0.83], [623, 1.26], [637, 0.68], [660, 0.9], [685, 0.95], [710, 0.74], [724, 0.99], [781, 0.94]]}, {"at": "q = (1/2, 1/2, −1/4)", "percent_of_zone": 50.0, "modes_as_cm-1_and_gruneisen_parameter": [[124, 0.1], [136, 0.6], [147, 1.0], [155, 0.4], [178, 0.56], [220, 1.15], [239, 0.77], [250, 0.72], [268, 0.93], [276, 0.98], [287, 1.44], [299, 1.43], [316, 1.37], [335, 1.55], [347, 1.34], [357, 1.3], [374, 1.31], [382, 1.57], [398, 1.61], [402, 1.38], [417, 1.35], [436, 1.1], [455, 1.14], [497, 1.37], [512, 0.98], [520, 1.04], [523, 1.33], [546, 1.03], [557, 0.92], [573, 1.03], [595, 0.96], [622, 1.04], [632, 0.86], [654, 0.83], [669, 0.91], [682, 1.05], [693, 0.87], [721, 0.76], [767, 0.93]]}]}, "ground_state": {"method": "r²SCAN", "program": "dft", "energy_above_hull_meV_per_atom": 37, "magnetic_order": "none"}, "notes_on_the_results": {"notes": ["As a check, a set that samples the zone more coarsely (one special wavevector, in a supercell of 26 atoms) gives a mean coefficient of 6.3 × 10⁻⁶/K and a mean Grüneisen parameter of 1.02, both at 300 K. In one direction the two sets' coefficients differ by up to 0.8 × 10⁻⁶/K. Both sets were chosen by the learned potentials PET-OMAD and PET-MAD, which give 6.4 and 7.0 × 10⁻⁶/K for the mean coefficient at 300 K, on structures that the potentials relaxed and DFT didn't.", "By 1300 K its length in one direction has changed by over 1.7%, beyond which this first-order theory isn't trusted. At face value, and if the crystal stays solid, its mean coefficient is 8.9 × 10⁻⁶/K at 1300 K, which isn't counted as a result.", "In the coarser set of wavevectors, the Grüneisen parameters of the groups of modes differ by up to 0.10, and their mean frequencies by up to 4%.", "Modes with a negative Grüneisen parameter cancel under 1% of what the rest adds to the mean coefficient. In the coarser set that share is 0%.", "In so low a symmetry the expansion's principal directions needn't be the cell's axes. That of the lowest coefficient lies at 65° to a, 90° to b and 37° to c, and that of the highest at 25° to a, 90° to b and 53° to c. At the rate that holds at 300 K, β changes by +1.09° for each 1000 K.", "In DFT the crystal has no imaginary mode at the wavevectors that were calculated for these numbers, near the volume that zero-point motion gives it. It is stable throughout the zone in the learned potentials PET-OMAD, PET-MAD and PET-OMat, on structures that the potentials relaxed and DFT didn't.", "A separate calculation of its harmonic spectrum, by frozen waves, found no imaginary mode at its own wavevectors."]}, "run_times": {"this_property": ["The learned potential PET-OMAD, relaxation, and quasi-harmonic phonons in supercells (13-atom unit cell): 4.1 min on 4 vCPUs (AMD EPYC).", "The learned potential PET-MAD, relaxation, and quasi-harmonic phonons in supercells (13-atom unit cell): 4.7 min on 4 vCPUs (AMD EPYC).", "The learned potential PET-OMat, relaxation, and quasi-harmonic phonons in supercells (13-atom unit cell): 4.0 min on 4 vCPUs (AMD EPYC).", "r²SCAN single point, 220 runs: from 11 s (13 atoms, 192 k-points) to 45 s (26 atoms, 36 k-points) on 4 vCPUs (Intel Xeon), summing to 2.0 h.", "r²SCAN single point, 352 runs (52 atoms, 16 k-points): 11 to 40 s each on 16 vCPUs, summing to 1.9 h.", "Together these used 39 vCPU-hours."]}}